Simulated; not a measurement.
{"formula": "NaTlCa2Cl8", "space_group": "P2/m", "property": "orbital make-up of the electronic states", "method": {"name": "r²SCAN+rVV10, with Löwdin's projections of the states", "program": "our DFT code", "known_error": "In our tests on 61 crystals, our DFT code and VASP agreed within 0.05 eV on a centre and 1 point on a share nine times in ten, but another choice of orbitals often changes a share by 10 to 60% of itself, and typically moves a centre by 0.1 eV, or by 0.3 for an early metal's d and 0.7 for a metal's p."}, "notes": ["Our DFT code projects the states on free atoms' orbitals, made orthogonal by Löwdin's method, and our own script averages over energy, so counts and shares are approximate.", "A shell's centre is the mean energy of the middle 80% of its filled states, over all its element's atoms, and its marks are the means around their 10% and 90% points. Its count includes its share of the bonds, so a formally empty shell has one too.", "Energies are from the valence-band top, and states are counted down to −17 eV. A shell may have gaps between its marks, so its centre is a mean and needn't be a level. Weight in a distant band can pull a mark far out, and the centre too.", "The shares of the highest filled and the lowest empty state are means over any states that are degenerate with them. Those within 0.3 eV can differ, since a flatter band nearby can outweigh that state.", "The rest of the states lies in shells that aren't named, such as most elements' outer s, or in no orbital, as between the atoms. Most metals' empty p shells aren't projected on, so their neighbours' counts and shares take in part of that weight.", "The empty d shell of Ca is projected on for the shares, and not for the counts.", "The d shell of Ca is wide enough to take in part of the neighbours' states, so its weight in the filled states can be too high.", "These states are calculated without spin–orbit coupling, which would split Tl 6p.", "The remaining notes are on the crystal's structure and ground state.", "The gap of a halide in r²SCAN+rVV10 is typically 25 to 35% too narrow, by our tests."], "values": {"filled_shells": {"Tl 6s": {"electrons_per_atom": 1.0, "centre_eV": -5.8, "lower_mark_eV": -12.7, "upper_mark_eV": -5.2}, "Tl 6p": {"electrons_per_atom": 1.3, "centre_eV": null, "lower_mark_eV": null, "upper_mark_eV": -2.1}, "Cl 3p": {"electrons_per_atom": 5.6, "centre_eV": -1.17, "lower_mark_eV": -2.5, "upper_mark_eV": -0.3}}, "shares_within_0.3_eV_of_the_valence_band_top_percent": {"Cl 3p": 98, "Ca 3d": 2, "the rest": 1}, "shares_within_0.3_eV_of_the_conduction_band_bottom_percent": {"Cl 3p": 44, "Tl 6s": 44, "Ca 3d": 4, "the rest": 8}, "shares_of_the_highest_filled_state_percent": {"Cl 3p": 98, "Ca 3d": 1, "the rest": 1}, "shares_of_the_lowest_empty_state_percent": {"Tl 6s": 44, "Cl 3p": 41, "Ca 3d": 7, "the rest": 8}}, "structure": {"cell": {"a": 6.088, "b": 8.159, "c": 6.426, "beta": 90.01}, "sites": [["Na", "1a", 0, 0, 0], ["Tl", "1b", 0, 0.5, 0], ["Ca", "2l", 0.5, 0.2453, 0.5], ["Cl", "2m", 0.2646, 0, 0.6612], ["Cl", "2n", 0.2508, 0.5, 0.656], ["Cl", "4o", 0.2384, 0.2679, 0.1503]], "relaxed_in": "r²SCAN+rVV10", "starting_structure": "a calculated one from the Alexandria database"}, "ground_state": {"method": "r²SCAN+rVV10", "program": "our DFT code", "energy_above_hull_meV_per_atom": 24, "magnetic_order": "none"}, "notes_on_the_results": {"notes": ["Part of Tl 6p lies far down, among the s bands, which pull its lower mark down to −13.7 eV, and can pull its centre too, which comes out at −6.82 eV, so neither is given as a value."]}, "run_times": {"this_property": ["Our DFT code, r²SCAN+rVV10 single point with density of states, 2 runs (12 atoms, 48 k-points, 567-point k-mesh for the density of states): 38 to 40 s each on 16 vCPUs (Intel Xeon).", "Of these, the runs added for the analysis of the shells (methods run: r²SCAN+rVV10) used 10 vCPU-minutes.", "Of these, the runs added for the analysis of the band edges (methods run: r²SCAN+rVV10) used 11 vCPU-minutes.", "A calculation may also rest on runs that weren't added for it."]}}